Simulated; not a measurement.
{"formula": "In8Sn2Bi", "space_group": "C2/m", "property": "relaxed structure and formation energy", "method": {"name": "r²SCAN", "program": "dft", "known_error": "On alloys and other crystals with few anions or none in our tests, it missed measured formation enthalpies by 0.05 eV per atom and volumes by 1.5% on average. Its competing phases and elements may have used any of our builds. Put on one zero, their energies agreed within 0.13 meV per atom in nine of ten, but about one magnetic run in fifty ended in another state."}, "notes": ["A learned potential took the relaxation's first steps, and DFT finished it. No distortion of lower symmetry was looked for, except any that an order of spins or orbitals brings, so the crystal may be unstable against one.", "The hull is built from a list of measured and predicted phases of these elements, in the same method. Most of those were relaxed by a learned potential and then loosely by DFT, which in a few left the potential's cell as it was.", "Without spin–orbit coupling, which lowers free atoms of Tl, Pb, Bi and Po, the cohesive energy is too high.", "The states at the Fermi level are averaged over about 0.1 eV.", "A label such as In1 counts that element's sites, in the structure's order.", "The formation energy is relative to tetragonal In, grey Sn and rhombohedral Bi.", "Our list of phases has no other structure of this formula, so none was compared.", "r²SCAN puts grey tin, the reference for Sn, about 0.1 eV per atom too far below white tin, the metal (against the real difference in Mehl et al., arXiv:2010.07168). So a metal's formation energy can be about 0.1 eV too high for each Sn atom, as our fit to measured intermetallics also finds, with a wide scatter. That changes its energy above the hull only where elemental Sn is a competing phase."], "caution": "Some of these results are doubtful; see the notes after them.", "structure": {"cell": {"a": 17.433, "b": 6.166, "c": 6.499, "beta": 118.61}, "sites": [["In", "4i", 0.1951, 0, 0.0147], ["In", "4i", 0.4169, 0, 1.0497], ["In", "8j", 0.0921, 0.249, 0.5176], ["Sn", "4i", 0.2648, 0, 0.5542], ["Bi", "2a", 0, 0, 0]], "relaxed_in": "r²SCAN", "before_relaxation": {"source": "a calculated one from the Alexandria database", "space_group": "C2/m", "cell": {"a": 17.672, "b": 6.36, "c": 5.689, "beta": 98.24}, "sites": [["In", "4i", 0.1909, 0, 0.0715], ["In", "4i", 0.4105, 0, 0.9801], ["In", "8j", 0.0905, 0.2467, 0.5363], ["Sn", "4i", 0.2586, 0, 0.6022], ["Bi", "2a", 0, 0, 0]]}}, "values": {"formation_energy_eV_per_atom": 0.066, "energy_above_hull_meV_per_atom": 95, "cohesive_energy_eV_per_atom": 2.48, "band_gap_eV": 0.0, "states_at_fermi_level_per_eV_per_atom": 0.47, "unenhanced_sommerfeld_coefficient_mJ_per_K2_per_mol_of_atoms": 1.1, "density_g_per_cm3": 7.39, "volume_Å3_per_atom": 27.88, "magnetic_order": "none", "formation_energy_with_spin_orbit_eV_per_atom": 0.064, "band_gap_with_spin_orbit_eV": 0.0, "states_at_fermi_level_with_spin_orbit_per_eV_per_atom": 0.47, "dimensions_of_bonding": 3, "is_polar": false, "nearest_neighbours_Å": {"In–Sn": 3.04, "In–In": 3.07, "In–Bi": 3.33}, "neighbours": {"In1": "1 Sn at 3.11 Å, 9 In at 3.23 to 3.82 Å and 1 Bi at 3.36 Å [1 more Sn at 3.73 Å]", "In2": "1 Sn at 3.04 Å, 7 In at 3.26 to 3.57 Å and 2 Bi at 3.49 Å", "In3": "6 In at 3.07 to 3.48 Å, 2 Sn at 3.15 and 3.29 Å and 1 Bi at 3.33 Å", "Sn": "6 In at 3.04 to 3.29 Å and 2 Sn at 3.15 Å", "Bi": "10 In (4 at 3.33, 2 at 3.36 and 4 at 3.49 Å)"}, "lowest_mixture_of_other_formulas": [{"formula": "In", "space_group": "Cmce", "share_of_atoms": 0.636, "formation_energy_eV_per_atom": -0.019, "lies_below_the_elements_reference": true, "structure_is_by_analogy": true}, {"formula": "InBi", "space_group": "F-43m", "share_of_atoms": 0.182, "formation_energy_eV_per_atom": -0.087, "structure_is_from": "the Materials Project"}, {"formula": "Sn", "share_of_atoms": 0.182}], "energy_above_that_mixture_meV_per_atom": 95}, "notes_on_the_results": {"notes": ["The values with spin–orbit coupling rest on a further run, with no atom moved. All the others leave it out. The coupling's change in the states at the Fermi level is only rough, above all near a band's edge, since its tetrahedra aren't corrected for the bands' curvature.", "The crystal's relaxation moved far from the starting structure.", "The InBi in the mixture lies 63 meV per atom below a measured form, which is in space group P4/nmm (COD 9008957).", "No moments survive from a start with parallel spins."]}, "run_times": {"relaxation_and_ground_state": ["The learned potential PET-MAD, first guess at the structure, which DFT may not use (11 atoms): 16 s on 4 vCPUs (AMD EPYC).", "r²SCAN single point, 2 runs (11 atoms): 11 s (96 k-points, light settings) and 17 s (36 k-points, spin-polarised) on 4 vCPUs (AMD EPYC).", "r²SCAN single point, 2 runs (11 atoms): 8 s (96 k-points, spin-polarised, light settings) and 13 s (336 k-points) on 16 vCPUs (AMD EPYC).", "r²SCAN relaxation, 2 runs (11 atoms): 20 s (135 k-points, 8 steps) and 62 s (336 k-points, 13 steps) on 16 vCPUs (AMD EPYC).", "r²SCAN single point with band energies (11 atoms, 162 k-points, bands at 258 k-points): 18 s on 16 vCPUs (AMD EPYC).", "r²SCAN single point with density of states (11 atoms, 60 k-points, 480-point k-mesh for the density of states): 12 s on 16 vCPUs (AMD EPYC).", "r²SCAN+SOC single point with density of states (11 atoms, 60 k-points, 480-point k-mesh for the density of states): 36 s on 16 vCPUs (AMD EPYC).", "Together these used 48 vCPU-minutes."]}}